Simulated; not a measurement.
{"material": "amorphous In₈₀W₂₀ oxide", "family": "amorphous oxide semiconductors", "design": {"base": "In", "second": "W", "second_percent": 20, "third": null, "third_percent": 0, "fourth": null, "fourth_percent": 0}, "nominal_atomic_percent": {"In": 28.57, "O": 64.29, "W": 7.14}, "method": "One cell of this glass, which learned potentials quenched from the melt and DFT then relaxed. One cell's values scatter about the glass's. Springs kept the hot anions from pairing. So fast a quench leaves more disorder than a real glass has, and the composition may really crystallise or unmix. VASP then calculated the cells in r²SCAN+rVV10 at one k-point, without spin. A cell counts as relaxed if no force is over 0.15 eV/Å. A learned potential proposes how the ions follow a strain or a field, and directions in which it slides are pinned. That can leave one cell's modulus a fifth too high. The moduli are Voigt's averages, an upper bound. Neighbours are counted within 1.32 times the cation's usual distance to its three nearest anions, and their means are over the cations. The mean bond length averages each kind of bond's median. The formation energy is from the elements' crystals and molecules, whose runs had their own cutoff and k-meshes, with no correction. The electrons' responses are plain r²SCAN's. ε∞ is from our DFT code, by perturbation theory on a 3×3×3 mesh, with the cells as VASP had relaxed them. The ions' part of κ is VASP's, with Born charges from a finite field at one k-point. The spectrum is VASP's, of independent electrons on a 3×3×3 mesh, with the empty bands raised by HSE06's shift. Tauc's line is fitted where α is 30,000 to 200,000 per cm, and no gap is given where it ends well below the cells' lowest transitions. The index is at 633 nm, from our DFT code's ε∞, with that spectrum's dispersion.", "check_against_measurements": {"summary": "Against measurements on dense films and bulk glasses of oxides and oxynitrides, this method's mean error, and its root-mean-square error in a change, were: density 1% low and 5% (45 cases); Young's modulus 18% low and 21% (29 cases); index 1% high and 3% (34 cases); dielectric constant κ 3% low and 37% (76 cases); Tauc gap 13% low and 23% (31 cases, and 1 with no value). Over amorphous materials of all sorts, they were 1% high and 2% for 50 bond lengths, and 1% high and 13% for 53 coordination numbers. No formation energy or thermal conductivity was compared. Those cases had ε∞ from VASP's finite field at one k-point, so the index and κ with our DFT code's ε∞ haven't been compared with measurements.", "properties": {"density": {"bar": "met", "least_change_taken_as_resolved": "12%"}, "Young's modulus": {"bar": "missed, with an error in a change of 21% (23% among films), against a bar of 11% and 64% for predicting no change", "least_change_taken_as_resolved": "26%"}, "refractive index": {"bar": "missed, with an error in a change of 4.1% among films, against a bar of 3.5% and 19% for predicting no change", "least_change_taken_as_resolved": "7%"}, "dielectric constant κ": {"bar": "missed, with an error in a change of 37% (45% among films), against a bar of 15% and 90% for predicting no change", "least_change_taken_as_resolved": "57%"}, "mean bond length": {"bar": "missed, with an error in a change of 2.7% among films, against a bar of 2% and 22% for predicting no change", "least_change_taken_as_resolved": "4%"}, "mean coordination number": {"bar": "missed, with an error in a change of 13% (15% among films), against a bar of 10% and 69% for predicting no change", "least_change_taken_as_resolved": "17%"}}}, "atoms_in_the_cell": {"In": 28, "O": 63, "W": 7}, "density_g_per_cm3": 6.956, "youngs_modulus_gpa": 80.735, "mean_coordination": 5.686, "mean_bond_length_angstrom": 2.097, "formation_energy_ev_per_atom": -1.923, "static_dielectric_constant": 16.198, "refractive_index": 2.145, "tauc_gap_ev": 3.156, "bulk_modulus_gpa": 92.976, "shear_modulus_gpa": 29.785, "electronic_dielectric_constant": 4.367, "hse06_gap_between_levels_at_gamma_ev": 2.795, "failures": [], "structure_from_the_learned_potential": {"cubic_cell_side_angstrom": 11.015, "positions_angstrom": {"In": [[0.53, 8.139, 7.801], [7.142, 0.562, 1.237], [9.947, 5.296, 1.307], [7.767, 3.815, 6.293], [10.03, 2.381, 3.299], [4.37, 8.646, 7.083], [8.565, 9.186, 6.544], [9.213, 9.965, 3.343], [1.539, 2.115, 0.641], [1.326, 4.648, 6.382], [1.731, 4.817, 2.646], [4.232, 1.857, 2.508], [1.466, 10.421, 3.0], [6.418, 6.828, 5.138], [7.14, 7.9, 1.572], [4.959, 9.456, 3.839], [9.299, 5.474, 8.547], [4.566, 4.898, 0.879], [2.352, 7.427, 4.916], [9.595, 2.449, 9.722], [4.439, 5.298, 8.302], [10.737, 8.455, 0.307], [6.564, 3.008, 9.753], [10.291, 0.814, 6.07], [4.377, 4.322, 5.171], [7.195, 1.271, 4.447], [0.501, 0.164, 8.891], [9.847, 6.403, 4.779]], "O": [[8.442, 10.834, 5.226], [8.885, 5.571, 6.498], [1.311, 2.72, 5.508], [5.699, 0.414, 3.175], [6.769, 3.315, 4.311], [7.863, 1.89, 10.82], [2.355, 8.431, 6.814], [7.298, 5.936, 9.396], [5.5, 1.311, 9.048], [3.281, 6.286, 2.224], [6.555, 5.803, 1.445], [0.215, 4.404, 8.132], [6.734, 8.115, 6.881], [10.932, 0.513, 4.049], [5.823, 3.317, 1.867], [4.973, 4.199, 9.962], [9.994, 4.424, 10.376], [1.785, 8.25, 0.843], [2.455, 5.299, 4.595], [3.12, 3.531, 1.602], [6.788, 8.37, 3.725], [10.908, 5.712, 3.157], [8.463, 1.112, 2.763], [2.795, 8.775, 3.302], [7.923, 5.776, 3.962], [8.101, 3.541, 8.426], [3.787, 2.483, 4.467], [4.994, 8.662, 1.826], [8.587, 3.947, 2.258], [2.783, 0.06, 4.673], [1.775, 3.495, 10.088], [3.766, 9.505, 10.815], [9.438, 8.389, 4.77], [8.691, 7.978, 8.397], [0.541, 9.286, 9.612], [2.542, 0.768, 1.864], [2.464, 5.949, 9.031], [4.466, 7.749, 5.201], [10.98, 1.209, 10.669], [8.008, 9.768, 1.574], [5.412, 5.41, 3.74], [4.011, 1.509, 6.929], [1.519, 0.592, 7.029], [3.289, 4.3, 6.966], [10.828, 9.607, 2.065], [7.292, 10.62, 7.838], [0.571, 6.64, 6.053], [6.628, 1.893, 6.494], [10.085, 1.399, 8.029], [10.486, 9.839, 7.078], [0.99, 5.634, 0.531], [4.146, 6.793, 10.931], [5.929, 5.065, 6.507], [5.122, 0.803, 0.496], [2.647, 0.838, 9.9], [5.095, 7.25, 8.467], [5.32, 10.4, 5.953], [6.731, 8.532, 10.364], [9.172, 7.2, 0.927], [9.212, 2.561, 5.235], [4.596, 10.236, 8.437], [10.89, 6.702, 9.273], [0.364, 3.24, 2.039]], "W": [[5.857, 0.487, 7.342], [1.083, 5.109, 9.763], [2.62, 1.421, 5.821], [3.456, 7.809, 1.207], [6.968, 7.597, 8.888], [6.935, 4.548, 2.862], [4.19, 0.025, 10.113]]}}, "structure_relaxed_by_dft": {"cubic_cell_side_angstrom": 10.956, "positions_angstrom": {"In": [[0.572, 8.078, 7.77], [7.129, 0.556, 1.214], [9.909, 5.261, 1.318], [7.727, 3.804, 6.262], [9.996, 2.356, 3.277], [4.36, 8.609, 7.02], [8.534, 9.165, 6.573], [9.105, 9.861, 3.347], [1.538, 2.111, 0.614], [1.317, 4.577, 6.347], [1.743, 4.767, 2.645], [4.215, 1.824, 2.459], [1.436, 10.345, 2.963], [6.431, 6.816, 5.107], [7.08, 7.864, 1.548], [4.943, 9.428, 3.821], [9.211, 5.46, 8.52], [4.532, 4.896, 0.89], [2.348, 7.367, 4.861], [9.542, 2.443, 9.653], [4.373, 5.27, 8.253], [10.62, 8.427, 0.289], [6.512, 3.025, 9.731], [10.268, 0.826, 6.027], [4.387, 4.288, 5.141], [7.162, 1.271, 4.434], [0.515, 0.16, 8.835], [9.81, 6.369, 4.772]], "O": [[8.404, 10.787, 5.234], [8.795, 5.589, 6.472], [1.278, 2.676, 5.423], [5.681, 0.414, 3.16], [6.69, 3.306, 4.296], [7.827, 1.901, 10.764], [2.351, 8.418, 6.731], [7.233, 5.902, 9.399], [5.438, 1.328, 9.017], [3.251, 6.243, 2.212], [6.535, 5.763, 1.403], [0.167, 4.381, 8.076], [6.709, 8.065, 6.872], [10.901, 0.509, 4.027], [5.816, 3.277, 1.816], [4.902, 4.182, 9.915], [9.955, 4.401, 10.33], [1.716, 8.201, 0.848], [2.473, 5.254, 4.582], [3.108, 3.488, 1.574], [6.817, 8.383, 3.704], [10.876, 5.687, 3.157], [8.428, 1.08, 2.758], [2.762, 8.687, 3.235], [7.907, 5.755, 3.913], [8.04, 3.535, 8.386], [3.752, 2.475, 4.403], [4.971, 8.625, 1.831], [8.564, 3.894, 2.26], [2.832, 0.013, 4.604], [1.794, 3.481, 9.988], [3.688, 9.446, 10.784], [9.408, 8.347, 4.806], [8.62, 7.99, 8.445], [0.578, 9.235, 9.575], [2.527, 0.729, 1.817], [2.4, 5.961, 8.902], [4.463, 7.71, 5.139], [10.904, 1.194, 10.62], [8.004, 9.703, 1.494], [5.394, 5.398, 3.689], [4.019, 1.472, 6.852], [1.545, 0.583, 6.972], [3.272, 4.197, 6.933], [10.733, 9.497, 2.094], [7.282, 10.583, 7.875], [0.586, 6.582, 6.042], [6.613, 1.902, 6.485], [10.065, 1.425, 7.969], [10.467, 9.793, 7.071], [1.01, 5.588, 0.525], [4.085, 6.762, 10.88], [5.894, 5.065, 6.476], [5.094, 0.788, 0.511], [2.616, 0.852, 9.824], [5.026, 7.221, 8.432], [5.352, 10.33, 5.938], [6.604, 8.518, 10.339], [9.098, 7.141, 0.928], [9.176, 2.583, 5.204], [4.573, 10.168, 8.412], [10.794, 6.686, 9.245], [0.366, 3.226, 2.012]], "W": [[5.842, 0.497, 7.334], [1.055, 5.084, 9.696], [2.628, 1.392, 5.74], [3.399, 7.804, 1.21], [6.888, 7.564, 8.875], [6.902, 4.52, 2.823], [4.15, 0.021, 10.071]]}}, "run_times": ["melt and quench on the learned potential PET-MAD-S 1.6, 6 runs (98 atoms): 2,209 to 6,097 s each on 16 vCPUs (AMD EPYC, Intel Xeon).", "r²SCAN response to a field in our DFT code, 4 runs (98 atoms): 31 to 35 s each on one H100."]}